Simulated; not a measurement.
{"formula": "GaO(OH)", "space_group": "Pmn2_1", "property": "large polarons", "method": {"name": "r²SCAN, by Fröhlich's model and Feynman's solution of it, from the band masses, the Born charges and the vibrations at Γ", "program": "dft", "known_error": "In our tests on six simple semiconductors and halides, the electrons' coupling lay within 20% of the value that follows from measurements in five (listed by Devreese, arXiv:cond-mat/0004497) and was half of it in CuCl (whose measured phonon we took from memory), and holes, edges of d or f bands and compounds of Pb, Bi or Po weren't tested."}, "notes": ["Masses are in electron masses, at the polar phonons' energy from each band edge, and α is the Fröhlich coupling. The model leaves out short-range forces, which can trap a carrier whatever its α.", "Here k is in the reciprocal vectors of the cell that is given.", "The remaining notes are on the crystal's structure and ground state.", "A real form can lie above another if it is made at high pressure or temperature. DFT can also misrank two forms, as r²SCAN puts rutile above anatase, and hcp Co above bcc.", "The gap in r²SCAN is typically 20 to 30% too narrow, by our tests."], "caution": "Some of these results are doubtful; see the notes after them.", "values": {"electron_frohlich_coupling": 1.4, "electron_polaron_binding_meV": 120, "electron_polaron_mass_m_e": 0.4, "hole_frohlich_coupling": null, "hole_polaron_binding_meV": null, "hole_polaron_mass_m_e": null, "mean_longitudinal_polar_phonon_meV": 84}, "structure": {"cell": {"a": 2.958, "b": 4.346, "c": 4.905}, "sites": [["Ga", "2a", 0, 0.2216, 0], ["O", "2a", 0, 0.0068, 0.3473], ["O", "2a", 0, 0.4983, 0.642], ["H", "2a", 0, 0.3117, 0.5184]], "relaxed_in": "r²SCAN", "starting_structure": "a calculated one from the Materials Project"}, "ground_state": {"method": "r²SCAN", "program": "dft", "energy_above_hull_meV_per_atom": 14, "magnetic_order": "none"}, "notes_on_the_results": {"notes": ["ε∞ is 3.64 and ε₀ is 11.9, and 1/ε∞ − 1/ε₀, as a mean over directions, is 0.189. The longitudinal polar modes that screen most lie between 52 and 162 meV. One mean stands for them only roughly.", "Electrons, at Γ: the conductivity mass is 0.31, and α uses ⟨√m⟩² = 0.31. Summed over the polar modes, α is 1.40, and with a mean phonon of 84 meV the length √(ħ/2mω) is 12.0 Å. The polaron is bound by 120 meV, and its mass is 0.40.", "Holes, at a point near k = (0.04, 0.5, 0): the conductivity mass is 3.1, and α uses ⟨√m⟩² = 4.0. Summed over the polar modes, α is 4.95, and with a mean phonon of 84 meV the length √(ħ/2mω) is 3.4 Å. The polaron is bound by 449 meV, and its mass is 28. With the band's anisotropy, the coupling is taken to add to the polaron's mass as α = 6.38 would in a round band. By direction and band, the masses run from about 1.5 to 7.9 or more, so one mass stands for them only roughly. The polaron's mass is unsure, since at so strong a coupling it rises steeply with any error in α, and the carrier may trap itself. None of these numbers for the holes counts as a value, since in r²SCAN another valley at a point near k = (0.05, 0.07, 0), or a flat stretch of the band, lies within 0.05 eV of their edge, and the model leaves that out.", "The remaining notes are on the crystal's structure and ground state.", "The crystal lies 14 meV per atom above another structure of this formula, a measured one (COD 2106422) in space group Pnma."]}, "run_times": {"this_property": ["r²SCAN DFPT Γ-point phonons, permittivity and Born charges with their ground state (8 atoms, 144 k-points, further k-points of its own for the field's response): 35 s on 4 vCPUs (Intel Xeon Platinum 8488C).", "r²SCAN single point with band energies, 5 runs (8 atoms, 144 k-points): from 5 s (bands at 56 k-points) to 6 s (bands at 27 k-points) on 4 vCPUs, summing to 28 s.", "Together these used 4.2 vCPU-minutes."]}}